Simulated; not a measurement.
{"formula": "Sr2Co2Ge2C", "space_group": "C2/m", "property": "altermagnetism and spin splitting", "method": {"name": "r²SCAN", "program": "dft", "known_error": "Its classing of a given order agreed with a second analysis for all 137 antiferromagnets in our tests, so it is as sure as the calculated order and structure."}, "notes": ["In the calculated order, spins are opposed in half of the Co–Co pairs at 3.13 Å and in all at 3.48 Å. The real crystal's pattern can be another.", "The remaining notes are on the crystal's structure and ground state.", "r²SCAN puts the magnetic metals Cr, Fe and Co too low in energy beside many of their compounds, so one that has been made can seem unstable, most of all where that element is among its competing phases.", "r²SCAN can give a metal moments that are too large, or that the real one lacks, and can choose the wrong order."], "caution": "The crystal's structure or ground state is in some doubt; see the notes after the results.", "structure": {"cell": {"a": 11.182, "b": 4.102, "c": 7.274, "beta": 127.02}, "sites": [["Sr", "4i", 0.4437, 0, 0.6944], ["Co", "4i", 0.1798, 0, 0.0733], ["Ge", "4i", 0.1937, 0, 0.7626], ["C", "2a", 0, 0, 0]], "relaxed_in": "r²SCAN", "starting_structure": "a calculated one from the Alexandria database"}, "values": {"is_altermagnet": false, "largest_spin_moment_within_a_sphere_μB": 0.68}, "ground_state": {"method": "r²SCAN", "program": "dft", "energy_above_hull_meV_per_atom": 88, "magnetic_order": "antiferromagnetic"}, "notes_on_the_results": {"notes": ["It isn't an altermagnet, since a translation takes one spin's atoms to the other's, which makes the two spins' bands the same at every k-point. None of the orders that were searched is one.", "The remaining notes are on the crystal's structure and ground state.", "In its magnetic order, a distortion strains the crystal by up to 0.9% and shifts atoms by up to 0.04 Å, which is averaged out in the structure that is given."]}}